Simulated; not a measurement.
{"formula": "SrBi2Nb2O9", "space_group": "Cmc2_1", "property": "a calculation that gave no result", "of": "the optical frequencies, with the atoms that move in each", "method": {"name": "lattice dynamics at Γ, starting from the crystal as relaxed in vdW-DF2", "program": "VASP 6.6.1", "in_general": "The harmonic frequencies at the zone centre of the primitive cell are calculated in the ground state's own method and magnetic order, for a metal or an insulator. They leave out the longitudinal shift, anharmonicity and the rest of the zone, so they can't show that a crystal is stable. Against 15 or more crystals' measurements, r²SCAN's and HSE06's highest frequency was typically 2 or 3% off, more if soft. Our DFT code gives the force constants, or VASP the forces on displaced atoms, from which our own scripts take them. The scripts impose the crystal's symmetry and the acoustic sum rule, and find the modes."}, "notes": ["Its times may leave out other runs that it had begun."], "structure": {"cell": {"a": 25.71, "b": 5.702, "c": 5.747}, "sites": [["Sr", "4a", 0, 0.2483, 0], ["Bi", "8b", 0.1998, 0.2203, 0.0798], ["Nb", "8b", 0.0826, 0.2517, 0.4941], ["O", "4a", 0, 0.3035, 0.453], ["O", "8b", 0.0661, 0.0247, 0.7332], ["O", "8b", 0.0852, 0.4728, 0.1876], ["O", "8b", 0.1546, 0.1794, 0.4571], ["O", "8b", 0.2493, 0.4828, 0.2872]], "relaxed_in": "vdW-DF2", "starting_structure": "a calculated one from the Materials Project"}, "notes_on_the_results": {"notes": ["VASP's energy converged, but its forces still moved by over 0.0005 eV/Å between restarts, which our script counted as an unconverged SCF. That test of ours is probably too strict here."]}, "run_times": {"this_calculation": ["VASP, vdW-DF2 forces in one displaced cell for Γ phonons, 2 runs (28 atoms, 48 k-points): 17 to 20 min each on 16 vCPUs.", "VASP, vdW-DF2 forces in one displaced cell for Γ phonons, with its SCF unconverged (28 atoms, 48 k-points): 22 min on 16 vCPUs (AMD EPYC).", "Together these used 16 vCPU-hours."]}}